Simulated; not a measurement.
{"material": "amorphous Sb₂₇Ge₂₁As₁₄S₃₈", "family": "infrared chalcogenide glasses", "design": {"base": "S", "second": "As", "second_percent": 14, "third": "Sb", "third_percent": 27, "fourth": "Ge", "fourth_percent": 21}, "nominal_atomic_percent": {"As": 14.0, "Ge": 21.0, "S": 38.0, "Sb": 27.0}, "method": "A learned potential (a NEP) cooled 6 melts of about 100 atoms (starting temperature 1200 K) at 0.7 K/ps, under 0.3 GPa, and another, PET-MAD, annealed them. r²SCAN+rVV10 then relaxed each glass's atoms and volume at 0 K. The melts were cooled under a load, which was chosen to bring six trial glasses near their measured densities. So fast a quench leaves more disorder than a real glass has, and the composition may really crystallise or unmix. VASP then calculated the cells in r²SCAN+rVV10 at one k-point, without spin. A cell counts as relaxed if no force is over 0.15 eV/Å. A learned potential proposes how the ions follow a strain or a field, and directions in which it slides are pinned. That can leave one cell's modulus a fifth too high. The moduli are Voigt's averages, an upper bound. Neighbours are counted within 0.4 Å of the sum of their covalent radii but not across four-membered rings, and their means are over the atoms. The mean bond length averages each kind of bond's median. The formation energy is from the elements' crystals and molecules, whose runs had their own cutoff and k-meshes, with no correction. The electrons' responses are plain r²SCAN's. The spectrum is of independent electrons on a finer mesh, with the empty bands raised by HSE06's shift. Tauc's line is fitted where α is 100,000 to 400,000 per cm. The index is at 1550 nm, from that spectrum alone. The index leaves out the defects' absorption, below the Tauc gap or under 0.25 eV in r²SCAN. A nearly gapless cell's index can be a fifth from the others'.", "check_against_measurements": {"summary": "Against measurements on chalcogenide films and glasses, this method's mean error, and its root-mean-square error in a change, were: density 3% low and 4% (32 cases, and 1 with no value); Young's modulus 14% low and 20% (32 cases); index 7% high and 11% (18 cases); dielectric constant κ 4% high and 24% (8 cases, and 2 with no value); Tauc gap 22% low and 29% (27 cases). Over amorphous materials of all sorts, they were 1% high and 2% for 50 bond lengths, and 1% high and 13% for 53 coordination numbers. Between like materials the Tauc gap did no better than predicting no change. There were too few cases to judge dielectric constant κ. No formation energy or thermal conductivity was compared.", "properties": {"density": {"bar": "met", "least_change_taken_as_resolved": "10%"}, "Young's modulus": {"bar": "missed, with an error in a change of 20%, against a bar of 13% and 44% for predicting no change", "least_change_taken_as_resolved": "22%"}, "refractive index": {"bar": "missed, with an error in a change of 11%, against a bar of 3.5% and 22% for predicting no change", "least_change_taken_as_resolved": "13%"}, "mean bond length": {"bar": "missed, with an error in a change of 2.7% among films, against a bar of 2% and 22% for predicting no change", "least_change_taken_as_resolved": "4%"}, "mean coordination number": {"bar": "missed, with an error in a change of 13% (15% among films), against a bar of 10% and 69% for predicting no change", "least_change_taken_as_resolved": "17%"}}, "failed": {"Tauc gap, between like materials": "an error in a change of 29%, against a bar of 9% and 24% for predicting no change"}}, "remarks": ["Tauc's line is fitted to the cells' mean r²SCAN spectrum of independent electrons, raised by that much, where α is 100,000 to 400,000 cm⁻¹."], "density_g_per_cm3": {"mean": 4.381, "standard_error": 0.024, "cells": 6}, "youngs_modulus_gpa": {"mean": 29.11, "standard_error": 1.321, "cells": 6}, "refractive_index": {"mean": 3.589, "standard_error": 0.115, "cells": 4}, "static_dielectric_constant": {"mean": 20.747, "standard_error": 1.617, "cells": 4}, "tauc_gap_ev": {"mean": 0.831, "standard_error": 0.118, "cells": 4}, "mean_coordination": {"mean": 2.86, "standard_error": 0.017, "cells": 6}, "mean_bond_length_angstrom": {"mean": 2.492, "standard_error": 0.003, "cells": 6}, "formation_energy_ev_per_atom": {"mean": -0.097, "standard_error": 0.004, "cells": 6}, "reuss_lower_bound_on_youngs_modulus_gpa": 26.616, "neighbours": {"As": {"As": {"number": 0.857, "median_distance_angstrom": 2.471}, "Ge": {"number": 0.976, "median_distance_angstrom": 2.472}, "S": {"number": 0.083, "median_distance_angstrom": 2.262}, "Sb": {"number": 1.155, "median_distance_angstrom": 2.703}}, "Ge": {"As": {"number": 0.651, "median_distance_angstrom": 2.472}, "Ge": {"number": 0.333, "median_distance_angstrom": 2.492}, "S": {"number": 2.341, "median_distance_angstrom": 2.261}, "Sb": {"number": 0.492, "median_distance_angstrom": 2.704}}, "S": {"As": {"number": 0.031, "median_distance_angstrom": 2.262}, "Ge": {"number": 1.294, "median_distance_angstrom": 2.261}, "Sb": {"number": 0.763, "median_distance_angstrom": 2.501}}, "Sb": {"As": {"number": 0.599, "median_distance_angstrom": 2.703}, "Ge": {"number": 0.383, "median_distance_angstrom": 2.704}, "S": {"number": 1.074, "median_distance_angstrom": 2.501}, "Sb": {"number": 1.037, "median_distance_angstrom": 2.929}}}, "spectrum": {"note": "Near and below the gap it includes the defect states that so fast a quench leaves.", "photon_energy_ev": [0.3, 0.8, 1.3, 1.8, 2.3, 2.8, 3.3, 3.8], "epsilon_2": [0.0, 0.77, 3.111, 6.166, 8.428, 9.958, 11.268, 12.003]}, "notes_on_the_results": {"remarks": ["HSE06's highest filled and lowest empty levels at Γ, which may be a defect's, lie 0.66, 1.23, 1.23, 0.94 eV apart in the cells. It puts the six levels on each side of the gap 0.35 eV further apart, on average, than r²SCAN does.", "The cells' own indices are 3.739, 3.439, 3.337, 3.818, and those cells' mean density is 4.376 g/cm³."]}, "run_times": ["melt and quench on a learned NEP in LAMMPS, and an anneal on PET-MAD-S 1.6, 6 runs (97 to 103 atoms): 849 to 1,610 s each on 4 vCPUs (AMD EPYC, Intel Xeon).", "r²SCAN+rVV10 relaxation in VASP, 6 runs (97 to 103 atoms): 296 to 888 s each on 16 vCPUs (AMD EPYC, Intel Xeon).", "r²SCAN response to a field in VASP, 4 runs (97 to 103 atoms): 1,372 to 4,107 s each on 16 vCPUs (AMD EPYC).", "r²SCAN+rVV10 force constants in VASP, 4 runs (97 to 103 atoms): 427 to 775 s each on 16 vCPUs (AMD EPYC).", "r²SCAN+rVV10 elastic constants in VASP, 6 runs (97 to 103 atoms): 625 to 1,310 s each on 16 vCPUs (AMD EPYC, Intel Xeon).", "HSE06 levels in VASP, 4 runs (97 to 103 atoms): 168 to 222 s each on 16 vCPUs (AMD EPYC, Intel Xeon).", "r²SCAN optical spectrum in VASP, 4 runs (97 to 103 atoms): 378 to 825 s each on 16 vCPUs (AMD EPYC, Intel Xeon)."]}